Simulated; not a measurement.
{"formula": "Ca3(BH4)3(BO3)", "space_group": "Cmc2_1", "property": "spin–orbit splittings at the band edges", "method": {"name": "r²SCAN with spin–orbit coupling", "program": "dft", "known_error": "In our tests on 11 semiconductors with no atom heavier than tellurium, r²SCAN's split-off energies were typically 5% under the measured ones (in Carrier and Wei, arXiv:cond-mat/0403409), while its gaps are usually too narrow, and its spin splittings have had only one test against measurement (Sakano et al., arXiv:1205.3005)."}, "notes": ["The bands, and so the gap, were made self-consistent with spin–orbit coupling, with no atom moved.", "The remaining notes are on the crystal's structure and ground state.", "The gap in r²SCAN is typically 20 to 30% too narrow, by our tests."], "values": {"r²SCAN_gap_without_the_coupling_eV": 5.22, "r²SCAN_gap_with_the_coupling_eV": 5.22, "valence_top_at": "Γ", "conduction_bottom_at": "Γ", "valence_spin_splitting_meV": 0, "valence_spin_splitting_coefficient_α_eV_Å": "under 0.05", "conduction_spin_splitting_meV": 0, "conduction_spin_splitting_coefficient_α_eV_Å": "under 0.05"}, "structure": {"cell": {"a": 8.937, "b": 7.999, "c": 11.748}, "sites": [["Ca", "4a", 0, 0.0793, 0], ["Ca", "8b", 0.2318, 0.2217, 0.2684], ["H", "4a", 0, 0.3508, 0.7928], ["H", "4a", 0, 0.4105, 0.3339], ["H", "8b", 0.1088, 0.4879, 0.1932], ["H", "8b", 0.1245, 0.2405, 0.4523], ["H", "8b", 0.1623, 0.3356, 0.979], ["H", "8b", 0.1799, 0.1238, 0.5945], ["H", "8b", 0.2442, 0.3575, 0.5643], ["B", "4a", 0, -0.001, 0.7758], ["B", "4a", 0, 0.4931, 0.754], ["B", "8b", 0.2235, 0.2213, 0.5216], ["O", "4a", 0, 0.1233, 0.1932], ["O", "8b", 0.1329, 0.0485, 0.8241]], "relaxed_in": "r²SCAN", "starting_structure": "a calculated one from the Materials Project"}, "ground_state": {"method": "r²SCAN", "program": "dft", "energy_above_hull_meV_per_atom": 0, "magnetic_order": "none"}, "notes_on_the_results": {"notes": ["Without the coupling, neither edge is a threefold level that lies clear of the other bands, so no split-off energy is given.", "Spins at the valence edge: the band's two branches lie within 1 meV of each other. Near Γ they have no splitting that is linear in k, or one with a coefficient under 0.05 eV Å.", "Spins at the conduction edge: the band's two branches lie within 1 meV of each other. Near Γ they have no splitting that is linear in k, or one with a coefficient under 0.05 eV Å."]}, "run_times": {"this_property": ["r²SCAN+SOC single point with band energies (44 atoms, 32 k-points, with a search for the band edges over many further k-points): 1.9 min on 16 vCPUs (AMD EPYC)."]}}